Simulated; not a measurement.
{"formula": "MgHg3Se4", "space_group": "P-43m", "property": "point defect", "of": {"defect": "La on Hg's site"}, "method": {"name": "r²SCAN+rVV10 supercell at one k-point, searched from several starting structures in PBEsol, corrected for its size, and set against HSE06's band edges", "program": "VASP 6.6.1, with our DFT code for the band edges and the permittivity, and pydefect 0.10.1 for the correction"}, "notes": ["Charges from +1 to −1 were calculated, in a supercell of 48 atoms whose images lie 10.5 Å apart. There, at one mean-value k-point, away from Γ, VASP relaxed eleven defect structures with PBEsol, and then, with r²SCAN+rVV10, the best at each charge that the defect held. A relaxation stops, often at its first step in the second functional, once it is predicted to gain under 4 meV more in the first or 8 meV in the second, and that gain is counted. One that runs out of steps may have up to 50 meV left. The size correction (after Kumagai and Oba) uses a static permittivity of 18.2, from our DFT code's perturbation theory with r²SCAN. That functional gives this crystal a direct gap of only 0.33 eV, so the permittivity is a rough one, from a coarse k-mesh that avoids the points of high symmetry.", "The remaining notes are on the crystal's structure and ground state.", "The ground state's two gaps alone don't show whether spin–orbit coupling has inverted the bands."], "caution": "Some of these results are doubtful; see the notes after them.", "values": {"host_band_gap_eV": 0.77, "stable_charges": [1, 0], "transition_levels": [{"charges": "+1/0", "above_valence_band_eV": 0.76, "below_conduction_band_eV": 0.0, "kind": "shallow donor"}], "formation_energy_with_fermi_level_at_valence_band_top_eV": {"+1": 0.45, "0": 1.21}, "formation_energy_with_fermi_level_in_mid_gap_eV": 0.83, "growth_for_these_energies": {"favours_the_defect": "most", "chemical_potentials_from_elements_at_0_K_eV": {"La": -5.13, "Hg": 0.0}, "in_equilibrium_with": ["the phases into which the crystal would decompose, in its place", "elemental Hg", "solid HgSe from the Materials Project", "solid La₁₀Se₁₉ from the Materials Project"]}}, "structure": {"cell": {"a": 6.089}, "sites": [["Mg", "1a", 0, 0, 0], ["Hg", "3c", 0, 0.5, 0.5], ["Se", "4e", 0.2437, 0.2437, 0.2437]], "relaxed_in": "r²SCAN+rVV10", "starting_structure": "a calculated one, made by putting other elements into a structure from the Materials Project or the Crystallography Open Database and relaxing it with the learned potential PET-OMat"}, "ground_state": {"method": "r²SCAN+rVV10", "program": "our DFT code", "energy_above_hull_meV_per_atom": 37, "magnetic_order": "none"}, "notes_on_the_results": {"notes": ["Aligned by the mean electrostatic potential, HSE06's valence-band top lies 0.25 eV below r²SCAN+rVV10's, and its conduction-band bottom 0.24 eV above r²SCAN+rVV10's, whose gap is 0.28 eV with the supercell's settings. These values leave out spin–orbit coupling, which narrows the ground state's gap by 0.10 eV. Unless it is said below, a deep level stays put while those edges move, so its depth changes by that edge's shift.", "The level (+1/0) is shallow: no deeper state of its electron was found by a search that began in PBEsol, and a hydrogen-like model with a calculated band mass of 0.072 free-electron masses binds it by under 0.01 eV.", "At a charge of +1, it has 4 Se at 2.86 Å, where Hg had 4 Se at 2.66 Å.", "These energies put the crystal 37 meV per atom above its competing phases of other formulas, so it is taken as level with them, which narrows the chemical potentials' range or fixes them.", "Where La has a partly filled d or f shell, its levels are less sure, since r²SCAN misplaces such a shell. At a charge of −1 the extra electrons spread widely from each of the search's usual starting structures that settled in PBEsol, whose conduction band lies too low. So four distorted starting structures were relaxed again at a k-point where that band lies 0.10 eV higher. The lowest structure that kept those electrons localised was relaxed in r²SCAN+rVV10 at the usual k-point, and kept them there too.", "With the Fermi level at the valence-band top, the formation energy is 3.53 eV at a charge of −1. By these runs that charge is never stable, and in a larger cell the defect may not keep it.", "With so narrow a gap in r²SCAN the bands are far from parabolic, so the band mass is rough, and so is a shallow level's depth. Only the nearest neighbours are listed, so longer bonds may be left out.", "Another form of this crystal is 1 meV per atom lower, so this one may be unstable to a distortion that this supercell can't hold.", "The remaining notes are on the crystal's structure and ground state.", "In r²SCAN+rVV10, a gap as narrow as this crystal's is often half the real one, or less."], "on_the_method": {"known_error": "Twenty donors' levels were 0.15 eV from measured ones on average, but the seven deeper than 0.1 eV were 0.4 off and the worst 1.4; formation energies were 0.5 eV off for Schottky and Frenkel pairs, nearly all in halides, and a like calculation of neutral oxygen vacancies was 0.8 eV off."}}, "run_times": {"this_property": ["Our DFT code, r²SCAN single point, 2 runs (8 atoms): 5 s (54 k-points) and 7 s (256 k-points) on 4 vCPUs (AMD EPYC).", "Our DFT code, r²SCAN single point with band energies, 3 runs (8 atoms, 5×5×5 k-mesh): from 6 s (bands at 2 k-points) to 10 s (bands at 36 k-points) on 4 vCPUs (AMD EPYC), summing to 25 s.", "Our DFT code, HSE06 single point with band energies (8 atoms, 5×5×5 k-mesh, bands at 1 k-point): 47 s on 16 vCPUs (AMD EPYC).", "Our DFT code, r²SCAN single point with band energies (8 atoms, 5×5×5 k-mesh, bands at 4 k-points): 7 s on 4 vCPUs (AMD EPYC).", "Our DFT code, r²SCAN DFPT permittivity and Born charges with their ground state (8 atoms, 32 k-points): 3.6 min on 4 vCPUs (AMD EPYC).", "Our DFT code, r²SCAN DFPT Γ-point phonons with their ground state (8 atoms, 32 k-points): 11 min on 4 vCPUs (AMD EPYC).", "pydefect, finite-size charge corrections, 12 runs: 2 to 3 s each on 4 vCPUs (AMD EPYC), summing to 26 s.", "Its runs, timed or not, include those on the perfect crystal, and any on an element, but not those behind its hull of competing phases."]}}